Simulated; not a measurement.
{"formula": "La2O2(SO4)", "space_group": "I-42m", "property": "relaxed structure and formation energy", "method": {"name": "r²SCAN", "program": "dft", "known_error": "On oxides and halides in our tests, it missed measured formation enthalpies by 0.07 eV per atom and volumes by 1% on average. Its competing phases and elements may have used any of our builds. Put on one zero, their energies agreed within 0.13 meV per atom in nine of ten, but about one magnetic run in fifty ended in another state."}, "notes": ["A learned potential took the relaxation's first steps, and DFT finished it. No distortion of lower symmetry was looked for, except any that an order of spins or orbitals brings, so the crystal may be unstable against one.", "The hull is built from a list of measured and predicted phases of these elements, in the same method. Most of those were relaxed by a learned potential and then loosely by DFT, which in a few left the potential's cell as it was.", "A label such as O1 counts that element's sites, in the structure's order.", "The formation energy is relative to double hcp La, orthorhombic S₈ and O₂ molecules.", "The gap in r²SCAN is typically 20 to 30% too narrow, by our tests."], "caution": "Some of these results are doubtful; see the notes after them.", "values": {"formation_energy_eV_per_atom": -2.878, "energy_above_hull_meV_per_atom": 81, "cohesive_energy_eV_per_atom": 5.97, "band_gap_eV": 5.39, "gap_is_direct": false, "least_direct_gap_eV": 5.5, "density_g_per_cm3": 5.04, "volume_Å3_per_atom": 14.86, "magnetic_order": "none", "dimensions_of_bonding": 3, "is_polar": false, "nearest_neighbours_Å": {"S–O": 1.47, "La–O": 2.42}, "neighbours": {"La": "6 O (4 at 2.42 and 2 at 2.48 Å) [LaO₆ trigonal prism]", "S": "4 O at 1.47 Å", "O1": "4 La at 2.42 Å", "O2": "1 S at 1.47 Å and 1 La at 2.48 Å"}, "shortest_distances_of_other_pairs_Å": {"La–La": 3.79}, "lowest_mixture_of_other_formulas": [{"formula": "La2(SO4)3", "space_group": "C2/c", "share_of_atoms": 0.63, "formation_energy_eV_per_atom": -2.341, "structure_is_by_analogy": true}, {"formula": "La2O3", "space_group": "P-3m1", "share_of_atoms": 0.37, "formation_energy_eV_per_atom": -3.683, "structure_is_from": "the Materials Project"}], "energy_above_that_mixture_meV_per_atom": -40}, "measured": ["Measured on La2O2SO4 (monoclinic, C2/c): band gap 5.3 eV.", "Measured on La2O2SO4 (C2/c): density 5.58 g/cm³ (X-ray density)."], "structure": {"cell": {"a": 4.233, "c": 14.929}, "sites": [["La", "4e", 0, 0, 0.3281], ["S", "2a", 0, 0, 0], ["O", "4d", 0, 0.5, 0.25], ["O", "8i", 0.1988, 0.1988, 0.0582]], "relaxed_in": "r²SCAN", "before_relaxation": {"source": "a guess, made by putting other elements into another crystal's structure, and relaxing or resizing it with learned potentials", "space_group": "I-42m", "cell": {"a": 4.218, "c": 14.929}, "sites": [["La", "4e", 0, 0, 0.3284], ["S", "2a", 0, 0, 0], ["O", "4d", 0, 0.5, 0.25], ["O", "8i", 0.1997, 0.1997, 0.058]]}}, "notes_on_the_results": {"notes": ["Through its 6 O, La shares edges with 4 La, and corners with 4 La (La–O–La 122°) and 2 S. Through its 4 O, S shares corners with 4 La.", "The crystal lies 81 meV per atom above another structure of this formula, one from the Materials Project in space group C2/c. That structure has a formation energy of −2.959 eV per atom and 13.8 Å³ per atom, and is listed with 18 atoms in its primitive cell. On its own mesh of k-points, that structure's gap is 5.3 eV in r²SCAN. The Materials Project or the COD lists a sample in that space group.", "The relaxed crystal is itself among the listed phases, one built by analogy with a form of Nd₂SO₆.", "No moments survive from a start with parallel spins.", "The band gap is indirect, from a point near k = (0.3, 0.3, 0.67) to Γ. The least direct gap lies at a point near k = (0.34, 0.34, 1). Here k is in the reciprocal axes of the conventional cell."]}, "run_times": {"relaxation_and_ground_state": ["The learned potential PET-MAD, first guess at the structure, which DFT may not use (9 atoms): 13 s on 4 vCPUs (AMD EPYC).", "r²SCAN single point, 2 runs (9 atoms): 11 s (64 k-points, spin-polarised) and 15 s (400 k-points) on 4 vCPUs (AMD EPYC).", "r²SCAN relaxation (9 atoms, 64 k-points, 5 steps): 11 s on 4 vCPUs (AMD EPYC).", "r²SCAN single point with band energies, 3 runs (9 atoms, 64 k-points): from 6 s (bands at 20 k-points) to 13 s (bands at 54 k-points) on 4 vCPUs (AMD EPYC), summing to 28 s.", "Together these used 5.2 vCPU-minutes."]}}